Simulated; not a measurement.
{"formula": "AgBr", "space_group": "Fm-3m", "property": "the elastic constants, and the bulk, shear and Young's moduli", "method": {"name": "small strains, starting from the crystal as relaxed in RPBE", "program": "our DFT code", "run_in": "RPBE", "as_run": ["Our DFT code strained the relaxed crystal, in RPBE."], "in_general": "The cell is strained slightly along each independent direction, its atoms are relaxed, and the elastic constants are read from the stresses, in the ground state's own method and magnetic order. The moduli are Hill's means for a dense polycrystal at 0 K. They say how a perfect crystal gives at first, and nothing of when it yields or breaks. Our DFT code, VASP or ABINIT gives the forces and stresses, and our own scripts fit the constants to them. Outside our DFT code they also relax the atoms, and they correct VASP's stress for its cutoff."}, "notes": ["Our DFT code strained the relaxed crystal, in RPBE."], "values": {"bulk_modulus_in_GPa": 28, "shear_modulus_in_GPa": 6, "Young's_modulus_in_GPa": 16}, "structure": {"cell": {"a": 5.995}, "sites": [["Ag", "4a", 0, 0, 0], ["Br", "4b", 0.5, 0.5, 0.5]], "relaxed_in": "RPBE", "starting_structure": "a measured one from the Crystallography Open Database"}, "notes_on_the_results": {"notes": ["Elastic constants in GPa (atoms relaxed under strains of about 1%): C₁₁ = 32.7, C₁₂ = 25.1, C₄₄ = 7.6.", "A polycrystal, by Hill's mean: bulk modulus 27.6 GPa, shear modulus 5.8 GPa, Young's modulus 16.2 GPa, Poisson's ratio 0.40."]}, "run_times": {"this_calculation": ["Our DFT code, RPBE relaxation in a fixed cell for the elastic constants, 2 runs (2 atoms, 1,024 k-points, 1 step): 3 s each on 4 vCPUs (Intel Xeon)."]}}